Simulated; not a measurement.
{"formula": "ZrO2", "space_group": "Pca2_1", "property": "point defect", "of": {"defect": "O vacancy", "site": ["O", "4a", 0.1342, 0.4323, 0.3582]}, "method": {"name": "HSE06 supercell at one k-point, with the atoms relaxed from where r²SCAN left them after a search in PBEsol, and corrected for its size, with r²SCAN's changes of energy in a larger supercell of 192 atoms", "program": "VASP 6.6.1, with our DFT code for the band gap and the permittivities, and pydefect 0.10.1 for the correction", "known_error": "Seven anion vacancies' levels were 0.5 eV from measured ones on average; those tests had no larger supercell and no relaxation in the hybrid."}, "notes": ["An element's sites are numbered in the order in which the structure lists them.", "The remaining notes are on the crystal's structure and ground state.", "The gap in r²SCAN is typically 20 to 30% too narrow, by our tests."], "caution": "Some of these results are doubtful; see the notes after them.", "structure": {"cell": {"a": 5.287, "b": 5.073, "c": 5.098}, "sites": [["Zr", "4a", 0.0306, 0.2336, 0], ["O", "4a", 0.1342, 0.4323, 0.3582], ["O", "4a", 0.2294, 0.9637, 0.7512]], "relaxed_in": "r²SCAN", "starting_structure": "a calculated one from the Materials Project"}, "values": {"host_band_gap_eV": 5.51, "stable_charges": [2, 1, 0, -2], "further_charges_may_be_stable": true, "transition_levels": [{"charges": "+2/+1", "above_valence_band_eV": 3.71, "below_conduction_band_eV": 1.8}, {"charges": "+1/0", "above_valence_band_eV": 4.11, "below_conduction_band_eV": 1.39}, {"charges": "0/-2", "above_valence_band_eV": 5.0, "below_conduction_band_eV": 0.5}], "capture_of_a_carrier": {"charge_before": 1, "captures": "hole", "zero_phonon_line_eV": 3.71, "relaxation_energy_eV": 1.07, "mean_phonon_energy_meV": 53, "huang_rhys_factor": 20.2, "classical_barrier_to_nonradiative_capture_eV": 1.63, "emission_peak_if_radiative_eV": 2.64, "emission_width_at_300_K_eV": 0.64}}, "ground_state": {"method": "r²SCAN", "program": "our DFT code", "energy_above_hull_meV_per_atom": 17, "magnetic_order": "none"}, "notes_on_the_results": {"notes": ["Charges from +2 to −2 were calculated, in a supercell of 96 atoms whose images lie 10.6 Å apart. There, at one mean-value k-point, away from Γ, VASP relaxed 20 defect structures with PBEsol, and then, with r²SCAN, the best at each charge that the defect held. A relaxation stops, often at its first step in the second functional, once it is predicted to gain under 4 meV more in the first or 8 meV in the second, and that gain is counted. One that runs out of steps may have up to 50 meV left. The size correction (after Kumagai and Oba) uses a static permittivity of 22 to 28 by axis. Each of two sites of O had its own search through the charges. The numbers here are for the site O1, on which the defect costs least in r²SCAN, to within 0.1 eV, in mid-gap.", "VASP then relaxed the perfect cell and five of the defect's structures in HSE06, on the same lattice. The perfect cell's atoms moved by up to 0.02 Å, which gained 0.04 eV, and the defect's structures were given the same moves beforehand. The valence-band top is the perfect cell's highest level, moved by r²SCAN's step from its k-point to the true top. The gap of 5.51 eV is HSE06's by our DFT code on r²SCAN's structure, plus the 0.01 eV by which relaxing widened it at the cell's k-point.", "With r²SCAN, VASP also relaxed the states that are stable or nearly so in a larger supercell, of 192 atoms whose images lie 14.4 Å apart, and corrected them likewise. That changed their energies by −0.03 eV at +2, 0.00 eV at +1, 0.00 eV at 0, +0.02 eV at −1 and +0.04 eV at −2. HSE06 wasn't run in that cell, and its energies at those charges are given the same changes.", "As the Fermi level rises through the gap, the defect's charge goes from +2 to +1, then 0, then −2. (+2/+1) lies 3.71 eV above the valence-band top and 1.80 eV below the conduction-band bottom. (+1/0) lies 4.11 eV above the valence-band top and 1.39 eV below the conduction-band bottom. (0/−2) lies 5.00 eV above the valence-band top and 0.50 eV below the conduction-band bottom. It takes more than one electron at once, but there the charge −1 lies 0.02 eV higher, so near that a negative U isn't shown.", "Counting from the valence-band top, the study from r²SCAN's energies, in HSE06's gap of 5.50 eV on r²SCAN's structure, has (+2/+1) at 3.60 eV; (+1/0) at 4.06 eV; (0/−1) at 4.87 eV; (−1/−2) at 4.91 eV.", "At a charge of +2, its 3 nearest Zr (at first 2.04 to 2.16 Å away) move about 0.25 Å outwards. At a charge of +1, with one unpaired electron and 67% of the atoms' spin on three Zr, its 3 nearest Zr (at first 2.04 to 2.16 Å away) move about 0.1 Å outwards. At a charge of 0, its 3 nearest Zr (at first 2.04 to 2.16 Å away) move by under 0.05 Å on average. At a charge of −2, its 3 nearest Zr (at first 2.04 to 2.16 Å away) move about 0.1 Å inwards.", "The defect's own relaxation in HSE06 gained 0.01 eV at +2, 0.00 eV at +1, 0.01 eV at 0, 0.02 eV at −1 and 0.02 eV at −2.", "At a charge of +1 the defect can capture a hole from the valence-band top, which frees 3.71 eV. The atoms then move, by 2.7 amu^½ Å in mass-weighted distance, and give 1.07 eV to phonons, so the emission peaks at 2.64 eV. Of that relaxation, 0.28 eV is the correction for the cell's size, mostly for the ions' polarisation beyond it. The motion and its forces are only those within the cell. By the forces that set off that motion, the phonons' mean energy is 53 meV, and so the Huang–Rhys factor is 20. That makes the band 0.56 eV wide at half its height in the cold, and 0.64 eV at 300 K. The two states' parabolas cross 1.6 eV up, which is the classical barrier to capture without light. Any error in HSE06's gap passes into these energies. Stiff modes rule the phonons' mean energy, so the Huang–Rhys factor is a lower bound. In our one test, HSE06 put the emission of C in GaN 0.6 eV too low.", "The levels on the other site are only for information, and are from r²SCAN's energies in the first supercell, counted from HSE06's valence-band top. On O2 it costs 0.10 eV more in mid-gap, and has (+2/+1) at 3.53 eV; (+1/0) at 3.73 eV; (0/−1) at 4.84 eV; (−1/−2) at 5.06 eV. Another site is within 0.1 eV of the cheapest somewhere in the gap, and its donor level may differ from the reported site's by over 0.25 eV, so the real crystal may have both sites' levels.", "HSE06 often makes so wide a gap too narrow, by a few tenths of an eV or, in the widest, by over 2 eV, so levels may lie further from one edge or both than is given, and one just inside the true gap may be missed.", "The remaining notes are on the crystal's structure and ground state.", "The crystal lies 17 meV per atom above another structure of this formula, a measured one (COD 2300296) in space group P2_1/c."]}, "run_times": {"this_property": ["Our DFT code, r²SCAN single point (12 atoms, 72 k-points): 4 s on 4 vCPUs (AMD EPYC).", "Our DFT code, HSE06 single point with band energies (12 atoms, 36 k-points, bands at 8 k-points): 55 s on 16 vCPUs (Intel Xeon).", "Our DFT code, r²SCAN single point with band energies (12 atoms, 128 k-points, bands at 4 k-points): 6 s on 4 vCPUs (AMD EPYC).", "Our DFT code, r²SCAN DFPT Γ-point phonons, permittivity and Born charges with their ground state (12 atoms, 72 k-points, further k-points of its own for the field's response): 13 s on 16 vCPUs (AMD EPYC).", "pydefect, finite-size charge corrections, 34 runs: 2 to 3 s each on 4 vCPUs, summing to 74 s.", "Its runs, timed or not, include those on the perfect crystal, and the semilocal search for the defect's structures."]}}